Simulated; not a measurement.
{"formula": "ZrCu2Al2", "space_group": "P4/nmm", "property": "Bader charges", "method": {"name": "r²SCAN, with Bader's analysis of the density", "program": "our DFT code", "known_error": "In our tests on over 100 crystals, our DFT code's and VASP's mean charges of an element differed by 0.01 e in the median, and by about 0.3 e at most, in perchlorates, where our DFT code's match a calculation with all the electrons."}, "notes": ["Sites are numbered by element in the order of the structure's list, and are given only where an element's atoms differ by 0.05 e or more.", "A Bader charge is not an oxidation state: in a salt it's usually smaller, and in an alloy it also counts how the atoms share the space.", "Our own script averages the atoms' charges, and gives any maximum of the density on a bond between two like atoms of a non-metal or metalloid to those atoms.", "Electrons between the atoms, as in an electride, count as an atom's unless the density has a maximum there."], "values": {"mean_charges_e": {"Zr": 1.54, "Cu": -2.11, "Al": 1.34}, "charges_of_unlike_sites_e": {"Cu1": -1.48, "Cu2": -2.74, "Al1": 1.43, "Al2": 1.25}, "mean_basin_volumes_Å3": {"Zr": 15.8, "Cu": 21.9, "Al": 9.0}}, "structure": {"origin_choice": 2, "cell": {"a": 3.938, "c": 10.01}, "sites": [["Zr", "2c", 0.25, 0.25, 0.2505], ["Cu", "2a", 0.75, 0.25, 0], ["Cu", "2c", 0.25, 0.25, 0.6384], ["Al", "2b", 0.75, 0.25, 0.5], ["Al", "2c", 0.25, 0.25, 0.8661]], "relaxed_in": "r²SCAN", "starting_structure": "a calculated one from the Alexandria database"}, "ground_state": {"method": "r²SCAN", "program": "our DFT code", "energy_above_hull_meV_per_atom": 78, "magnetic_order": "none"}, "run_times": {"this_property": ["Our DFT code, r²SCAN single point with Bader charges (10 atoms, 588 k-points): 96 s on 4 vCPUs (Intel Xeon)."]}}